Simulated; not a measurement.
{"material": "amorphous SiO₂/largely crystalline HfO₂ with an oxide layer of 75% Pa and 25% B", "family": "dipole layers between amorphous silica and largely crystalline hafnia", "design": {"dopant": "B", "codopant": "Pa", "share": 75}, "added_cations_1e14_per_cm2": {"B": 1.81, "Pa": 5.44}, "method": "Learned potentials made this structure. NEP89 quenched the two films, and PET-MAD relaxed them, and then, with every mass set to 25 u, melted the middle of the stack at 5000 K, held it at 3200 K for 4.5 ps, cooled it to 1400 K in 9 ps and then to 100 K, and relaxed it. r²SCAN at 500 eV (PAW, Γ point, dipole correction) then relaxed it for up to 12 steps, towards 0.12 eV/Å. Atoms tagged 0 stayed where the potentials put them, and those tagged 2 moved as one body. The undoped stacks' and crystalline oxides' values were calculated beforehand in the DFT code, with the same PAW files. A threshold shift is the vacuum step of a blank, which is the same stack with a layer of HfO₂, less this stack's.", "check_against_measurements": "This method missed its check: for six elements, differences between mean shifts were 0.32 V off, where 0.25 was allowed and predicting no change gives 0.44. That supports a large change's direction, and not its size. The other quantities are unchecked. No measured shift was compared for B. No measured shift was compared for Pa.", "limits": "There is no silicon channel, gate metal or fixed charge, and the layer was put at the interface by hand. The potentials have no explicit long-range electrostatics. PET-MAD's energies favour large dipoles more than r²SCAN's do, so it probably exaggerates differences between layers. The slab's free faces can set its gap. The melt's height is fixed by an assumed volume for each oxide, which the added thickness mostly repeats.", "note": "This is one small glass. Its step scatters from glass to glass by 0.6 to 1.2 V, depending on the layer, so only the mean of many is a prediction. A state's shares are as the DFT code divides it among the atoms, and another division would give other shares.", "zero_of_the_shifts": "The blank only adds HfO₂ to HfO₂, which should shift nothing, yet its vacuum step lies 0.26 ± 0.05 V from that of the stack with no layer, for an unknown cause. So the zero of these shifts is unsure by about that much, and those from the blank were mostly more negative than the measured ones. This layer's mean shift is negative from the blank and positive from the stack with no layer, so the calculation doesn't show which way it moves a threshold.", "threshold_shift_of_all_cells_V": {"mean": -0.244, "standard_error": 0.064, "cells": 126, "mean_from_the_stack_with_no_layer": 0.022}, "left_out_of_the_mean_because": "the gap was under 0.2 eV", "r2SCAN": {"vacuum_step_hafnia_less_silica_eV": -3.001, "slab_gap_eV": 0.038, "highest_filled_state_shares": {"O": 0.94, "Si": 0.06, "Hf": 0.0, "Pa": 0.0, "B": 0.0}, "lowest_empty_state_shares": {"O": 0.09, "Si": 0.0, "Hf": 0.01, "Pa": 0.91, "B": 0.0}, "threshold_shift_V": 1.442, "largest_force_left_eV_per_angstrom": 0.094, "dopants": {"B": {"effective_coordination_number": 2.96, "oxygen_bond_angstrom": 1.37, "share_of_its_oxygens_on_Si": 0.33, "share_of_its_oxygens_on_Hf": 0.5}, "Pa": {"effective_coordination_number": 5.06, "oxygen_bond_angstrom": 2.163, "share_of_its_oxygens_on_Si": 0.1, "share_of_its_oxygens_on_Hf": 0.86}}, "Si_O_Si_bridges": 44, "oxygens_on_one_Si": 8, "O_O_bonds": 0}, "structure_from_the_learned_potentials": {"cell_angstrom": [10.5, 10.5, 30.0], "elements": "O O Si O O O O Si Si O O Si O O O Si O O Si Si Si O O Si O O O Si O O Si Si O O O O O Si Si O O O Si Si O O Si O O Si O O O O O O O O O Si O Si Si O O O O Si Si O O Si O Hf O Hf O Hf Hf O O Hf Hf O O O O Hf O O O O O O O Hf O Hf O Hf O Hf O O Hf O O Hf O O O Hf O Hf O O O O O Hf O O O Hf O O O O Hf Hf O Hf Hf Hf O O O Hf O O O O O Hf O Pa O Pa Pa B O O Pa O O B O O O O O O O O O Pa O O O Pa", "tags": "01110100010100111001001000001100110001001010111011101010000110101111011111221112112122221122211211111212211122222222111112111212122112122221122211111111111111111111111111", "positions_angstrom": [[2.293, 9.936, 7.429], [6.599, 1.752, 19.716], [5.236, 2.175, 13.191], [7.643, 2.426, 11.095], [10.026, 10.475, 7.635], [9.755, 7.204, 12.375], [7.614, 9.796, 6.326], [3.198, 8.731, 6.835], [0.568, 2.601, 8.903], [2.344, 0.251, 11.771], [9.346, 1.275, 5.538], [4.944, 8.096, 11.124], [1.461, 1.271, 8.91], [9.196, 4.045, 5.669], [3.814, 1.512, 13.665], [5.213, 5.442, 9.529], [9.928, 7.053, 14.944], [6.15, 9.936, 8.482], [1.002, 10.329, 8.329], [10.218, 1.996, 13.107], [3.392, 6.002, 7.711], [3.493, 7.612, 7.988], [10.41, 3.41, 12.324], [0.441, 7.893, 6.035], [5.853, 1.203, 6.52], [0.282, 7.858, 7.676], [1.754, 5.787, 7.778], [6.083, 5.442, 6.977], [7.582, 6.872, 13.929], [6.366, 8.689, 10.715], [0.398, 6.431, 8.487], [9.341, 2.633, 6.458], [5.945, 4.274, 10.34], [5.182, 2.088, 11.576], [2.081, 8.043, 5.763], [0.166, 2.857, 7.361], [4.703, 9.292, 6.353], [6.193, 2.685, 10.448], [6.062, 10.117, 6.865], [10.09, 9.16, 5.454], [2.446, 2.964, 11.953], [6.029, 2.026, 8.981], [1.22, 3.938, 11.499], [9.2, 10.286, 6.23], [1.135, 9.463, 9.729], [1.116, 3.81, 9.865], [2.191, 9.361, 10.949], [9.614, 5.577, 7.891], [1.153, 1.501, 13.686], [2.469, 1.523, 12.735], [9.714, 2.137, 9.667], [6.267, 6.156, 8.42], [0.35, 4.013, 18.704], [4.55, 5.86, 6.51], [3.701, 8.959, 10.549], [10.116, 6.56, 5.523], [7.469, 5.895, 6.204], [5.995, 3.833, 6.981], [8.076, 2.392, 7.438], [7.279, 9.261, 9.476], [4.914, 5.918, 14.69], [9.087, 5.544, 6.314], [8.777, 1.34, 10.676], [3.85, 4.76, 8.681], [1.388, 5.481, 11.996], [9.606, 0.947, 12.033], [4.745, 6.561, 10.592], [0.645, 6.887, 11.593], [6.465, 2.39, 7.463], [8.106, 0.019, 10.126], [0.335, 6.657, 10.045], [8.989, 7.674, 13.71], [7.866, 1.751, 16.879], [6.447, 2.816, 17.843], [4.543, 0.386, 22.537], [8.035, 1.648, 24.116], [9.763, 3.89, 20.987], [0.812, 7.896, 20.607], [4.779, 2.5, 20.585], [6.281, 2.799, 24.545], [9.749, 1.605, 19.485], [9.807, 2.603, 17.447], [9.781, 4.234, 23.014], [1.688, 1.695, 18.679], [4.542, 5.636, 22.531], [9.788, 0.358, 24.49], [1.031, 0.392, 22.532], [4.537, 6.896, 24.113], [6.364, 4.248, 16.457], [4.987, 1.532, 16.976], [9.79, 8.049, 24.543], [8.038, 8.364, 22.73], [4.539, 8.363, 22.724], [6.353, 9.638, 20.819], [2.694, 0.548, 16.313], [4.535, 1.648, 24.116], [4.656, 3.494, 18.798], [4.341, 9.471, 19.943], [6.834, 7.295, 16.376], [4.467, 9.986, 16.682], [9.127, 6.529, 17.552], [1.032, 1.649, 24.115], [4.958, 8.128, 12.756], [1.032, 3.116, 22.723], [1.034, 6.899, 24.11], [2.002, 6.384, 19.79], [2.606, 4.925, 17.731], [0.54, 6.008, 18.312], [6.291, 0.358, 24.488], [4.534, 3.11, 22.721], [2.784, 5.606, 24.475], [9.787, 9.486, 23.016], [8.03, 5.642, 22.532], [2.783, 4.229, 23.011], [8.032, 3.115, 22.725], [1.026, 5.639, 22.53], [6.234, 4.202, 20.896], [8.38, 9.513, 18.502], [8.674, 9.247, 13.97], [5.734, 7.84, 14.498], [2.534, 9.102, 20.874], [2.785, 8.046, 24.541], [2.832, 3.604, 20.805], [3.425, 6.186, 16.283], [10.096, 0.673, 16.748], [6.285, 5.606, 24.489], [0.642, 8.254, 18.634], [6.285, 8.048, 24.546], [7.187, 7.956, 18.219], [6.29, 9.482, 23.019], [8.043, 0.391, 22.534], [0.837, 2.857, 20.27], [8.164, 5.085, 20.251], [6.283, 4.233, 23.015], [1.321, 6.615, 16.336], [9.782, 2.8, 24.543], [2.785, 0.357, 24.483], [8.036, 6.896, 24.117], [2.784, 2.798, 24.541], [9.89, 6.399, 20.075], [9.822, 9.377, 20.907], [1.037, 8.366, 22.719], [9.781, 5.608, 24.485], [2.788, 9.482, 23.016], [3.153, 9.357, 18.185], [8.153, 0.235, 20.183], [6.492, 1.42, 13.856], [8.004, 5.5, 16.03], [2.918, 2.68, 17.033], [0.503, 7.553, 15.687], [5.29, 3.75, 13.674], [3.568, 4.235, 15.336], [4.106, 5.672, 19.64], [8.25, 8.192, 8.862], [8.097, 3.902, 18.581], [4.642, 4.565, 14.525], [9.388, 4.086, 16.113], [9.196, 2.023, 14.356], [1.087, 2.877, 16.369], [4.04, 8.158, 15.692], [7.014, 6.518, 19.498], [5.63, 9.271, 18.218], [6.154, 9.702, 15.38], [4.677, 6.41, 17.756], [4.564, 7.438, 20.254], [7.971, 0.49, 15.06], [3.994, 0.924, 19.887], [0.735, 8.853, 15.831], [1.619, 8.143, 11.887], [1.15, 10.095, 17.597]]}, "structure_after_r2SCAN": {"cell_angstrom": [10.5, 10.5, 30.0], "elements": "O O Si O O O O Si Si O O Si O O O Si O O Si Si Si O O Si O O O Si O O Si Si O O O O O Si Si O O O Si Si O O Si O O Si O O O O O O O O O Si O Si Si O O O O Si Si O O Si O Hf O Hf O Hf Hf O O Hf Hf O O O O Hf O O O O O O O Hf O Hf O Hf O Hf O O Hf O O Hf O O O Hf O Hf O O O O O Hf O O O Hf O O O O Hf Hf O Hf Hf Hf O O O Hf O O O O O Hf O Pa O Pa Pa B O O Pa O O B O O O O O O O O O Pa O O O Pa", "tags": "01110100010100111001001000001100110001001010111011101010000110101111011111221112112122221122211211111212211122222222111112111212122112122221122211111111111111111111111111", "positions_angstrom": [[2.293, 9.936, 7.429], [6.217, 1.265, 19.606], [5.141, 1.964, 13.133], [7.618, 2.417, 11.108], [10.026, 10.475, 7.635], [9.686, 7.078, 12.326], [7.614, 9.796, 6.326], [3.198, 8.731, 6.835], [0.568, 2.601, 8.903], [2.229, 0.201, 11.732], [9.346, 1.275, 5.538], [4.917, 8.072, 11.083], [1.461, 1.271, 8.91], [9.196, 4.045, 5.669], [3.719, 1.326, 13.626], [5.215, 5.421, 9.519], [9.729, 6.699, 14.869], [6.15, 9.936, 8.482], [1.002, 10.329, 8.329], [10.117, 1.888, 13.126], [3.392, 6.002, 7.711], [3.493, 7.612, 7.988], [10.335, 3.344, 12.415], [0.441, 7.893, 6.035], [5.853, 1.203, 6.52], [0.282, 7.858, 7.676], [1.754, 5.787, 7.778], [6.083, 5.442, 6.977], [7.429, 6.611, 13.808], [6.325, 8.706, 10.72], [0.398, 6.431, 8.487], [9.341, 2.633, 6.458], [5.897, 4.248, 10.374], [5.138, 1.986, 11.528], [2.081, 8.043, 5.763], [0.166, 2.857, 7.361], [4.703, 9.292, 6.353], [6.168, 2.661, 10.448], [6.062, 10.117, 6.865], [10.09, 9.16, 5.454], [2.365, 2.911, 12.041], [6.029, 2.026, 8.981], [1.141, 3.879, 11.56], [9.2, 10.286, 6.23], [1.102, 9.429, 9.706], [1.089, 3.777, 9.929], [2.13, 9.302, 10.933], [9.614, 5.577, 7.891], [1.054, 1.384, 13.697], [2.356, 1.428, 12.73], [9.708, 2.134, 9.673], [6.267, 6.156, 8.42], [0.103, 3.556, 18.686], [4.55, 5.86, 6.51], [3.649, 8.926, 10.56], [10.116, 6.56, 5.523], [7.469, 5.895, 6.204], [5.995, 3.833, 6.981], [8.076, 2.392, 7.438], [7.277, 9.226, 9.46], [4.668, 5.644, 14.619], [9.087, 5.544, 6.314], [8.742, 1.326, 10.645], [3.85, 4.76, 8.681], [1.318, 5.42, 12.076], [9.555, 0.882, 12.003], [4.724, 6.542, 10.567], [0.62, 6.823, 11.594], [6.465, 2.39, 7.463], [8.066, 0.022, 10.093], [0.373, 6.599, 10.047], [8.838, 7.417, 13.628], [7.631, 1.38, 16.861], [6.221, 2.484, 17.776], [4.133, -0.191, 22.454], [7.625, 1.071, 24.033], [9.399, 3.39, 20.916], [0.401, 7.452, 20.48], [4.424, 2.037, 20.466], [5.871, 2.222, 24.462], [9.378, 1.107, 19.457], [9.617, 2.13, 17.422], [9.371, 3.657, 22.931], [1.208, 1.231, 18.503], [4.132, 5.059, 22.449], [9.378, -0.219, 24.407], [0.621, -0.185, 22.45], [4.127, 6.319, 24.03], [6.288, 3.933, 16.396], [4.722, 1.217, 16.863], [9.38, 7.472, 24.46], [7.628, 7.787, 22.647], [4.13, 7.786, 22.642], [5.939, 9.156, 20.746], [2.451, 0.177, 16.281], [4.126, 1.071, 24.033], [4.34, 3.079, 18.686], [3.946, 9.031, 19.875], [6.62, 6.839, 16.247], [4.245, 9.641, 16.604], [8.84, 6.099, 17.44], [0.622, 1.072, 24.032], [4.9, 8.027, 12.727], [0.622, 2.539, 22.64], [0.624, 6.322, 24.027], [1.652, 5.941, 19.726], [2.369, 4.595, 17.705], [0.237, 5.533, 18.198], [5.881, -0.219, 24.405], [4.125, 2.533, 22.638], [2.374, 5.029, 24.392], [9.378, 8.909, 22.934], [7.62, 5.065, 22.45], [2.373, 3.652, 22.928], [7.622, 2.538, 22.642], [0.616, 5.062, 22.447], [5.823, 3.686, 20.822], [7.944, 8.959, 18.485], [8.549, 8.97, 13.981], [5.568, 7.555, 14.443], [2.144, 8.637, 20.789], [2.375, 7.469, 24.458], [2.462, 3.11, 20.702], [3.239, 5.876, 16.229], [9.795, 0.211, 16.61], [5.876, 5.03, 24.406], [0.317, 7.82, 18.506], [5.875, 7.471, 24.464], [6.715, 7.442, 18.132], [5.88, 8.905, 22.936], [7.633, -0.186, 22.452], [0.462, 2.349, 20.231], [7.826, 4.648, 20.22], [5.874, 3.656, 22.933], [1.103, 6.206, 16.254], [9.372, 2.223, 24.46], [2.375, -0.22, 24.4], [7.626, 6.319, 24.034], [2.374, 2.221, 24.458], [9.553, 5.916, 19.969], [9.401, 8.858, 20.835], [0.627, 7.789, 22.636], [9.371, 5.031, 24.402], [2.378, 8.905, 22.933], [2.831, 8.918, 18.072], [7.746, -0.255, 20.096], [6.36, 1.147, 13.803], [7.898, 5.152, 15.824], [2.695, 2.304, 16.968], [0.337, 7.157, 15.584], [5.219, 3.505, 13.699], [3.499, 3.881, 15.415], [3.717, 5.221, 19.565], [8.247, 8.155, 8.898], [7.81, 3.43, 18.635], [4.513, 4.27, 14.54], [9.237, 3.756, 16.252], [9.057, 1.801, 14.355], [0.901, 2.516, 16.298], [3.842, 7.834, 15.633], [6.662, 6.05, 19.471], [5.268, 8.864, 18.169], [5.978, 9.386, 15.387], [4.463, 6.059, 17.725], [4.181, 6.989, 20.158], [7.814, 0.216, 14.992], [3.583, 0.488, 19.739], [0.633, 8.452, 15.685], [1.557, 8.099, 11.902], [0.9, 9.652, 17.467]]}, "run_times": ["melt and quench of 2 cells with the learned potential PET-MAD, 64 runs (170 atoms): 2,174 to 5,826 s each on 4 vCPUs (AMD EPYC, Intel Xeon).", "r²SCAN relaxation, 128 runs (170 atoms): 224 to 2,794 s each on 16 vCPUs (AMD EPYC, Intel Xeon).", "HSE06 single point, 4 runs (170 atoms): 547 to 1,471 s each on 16 vCPUs (AMD EPYC, Intel Xeon)."]}